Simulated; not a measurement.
{"formula": "Ac(CN2)Cl", "space_group": "P2_1/m", "property": "band gap", "method": {"name": "HSE06, without phonons or spin–orbit coupling, but for the values that name the coupling", "program": "dft"}, "notes": ["HSE06's band edges were sought on its k-mesh, at points where the ground state's bands lie at or near their edges, and where its own levels pointed to a narrower gap. So a place that symmetry doesn't fix is usually taken from those bands, and is only rough.", "The change that spin–orbit coupling makes to the gap is from HSE06 made self-consistent with it.", "Coordinates of k are in the reciprocal axes of the conventional cell."], "structure": {"cell": {"a": 5.413, "b": 4.207, "c": 7.769, "beta": 100.56}, "sites": [["Ac", "2e", 0.1812, 0.25, 0.2361], ["C", "2e", 0.3449, 0.25, 0.8591], ["N", "2e", 0.1234, 0.25, 0.8802], ["N", "2e", 0.5633, 0.25, 0.8423], ["Cl", "2e", 0.7434, 0.25, 0.4548]], "relaxed_in": "r²SCAN", "starting_structure": "a calculated one, made by putting other elements into a structure from the Materials Project or the Crystallography Open Database and relaxing it with the learned potential PET-OMat"}, "values": {"band_gap_eV": 5.05, "gap_type": "indirect", "valence_top_at": "zone-boundary point k = (0.5, 0, −0.5)", "conduction_bottom_at": "near k = (0, 0.13, 0)", "least_direct_gap_eV": 5.41, "least_direct_gap_at": "near k = (0, 0.2, 0)", "band_gap_with_spin_orbit_eV": 5.04, "least_direct_gap_with_spin_orbit_eV": 5.42}, "ground_state": {"method": "r²SCAN", "program": "dft", "energy_above_hull_meV_per_atom": 0, "band_gap_eV": 4.31, "band_gap_with_spin_orbit_eV": 4.31, "magnetic_order": "none"}, "notes_on_the_results": {"on_the_method": {"known_error": "In our tests on ten ionic halides to which it gave 4 to 6 eV, HSE06 was 1.1 to 2.6 eV narrower than the measured band gap."}}, "run_times": {"this_property": ["HSE06 single point with band energies, 2 runs (10 atoms): 13 s (24 k-points, bands at 3 k-points) and 20 s (36 k-points, bands at 9 k-points) on 16 vCPUs.", "HSE06+SOC single point with band energies (10 atoms, 24 k-points, bands at 3 k-points): 3.7 min on 32 vCPUs (AMD EPYC).", "Together these used 2.1 vCPU-hours."]}}